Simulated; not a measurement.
{"property": "capture of carriers at a defect's level", "host": "β-Si₃N₄", "formula": "Si3N4", "space_group": "P6_3/m", "defect": "C on a site of N next to Ti on a site of Si", "symbol": "C_N–Ti_Si", "level": "(+1/0)", "lies_on": "site 1 of N's 2 kinds (3 Si at a mean 1.73 Å in the crystal)", "series": ["Capture at the levels of C_N–Ti_Si in β-Si₃N₄", "Capture at the (+1/0) level of C_N in β-Si₃N₄, alone and with a neighbouring defect", "Capture at the (+1/0) level of Ti_Si in β-Si₃N₄, alone and with a neighbouring defect"], "method": "Every value is calculated by DFT, and not measured, in our plane-wave PAW DFT code. Each is under its method's name: the screened hybrid HSE06; DD-r²SCAN, which is r²SCAN with a share of 1/ε∞ = 0.248 of unscreened exact exchange; the middle-range hybrid HISS; or plain r²SCAN, whose gap is too narrow. The cell has 168 sites, on r²SCAN's lattice, with one mean-value k-point and smooth cutoffs centred on 480 eV (HSE06 and HISS) and 510 eV (DD-r²SCAN and r²SCAN). Each charge's start came from a search of many sites, shapes and spins in r²SCAN and HSE06, on an earlier build. HSE06 relaxed those starts. To find two states that a downhill path joins, one charge's structure is then given the other charge and relaxed. Each method relaxed both states at those spins, and followed each along the line through the minima, with closed shells kept unpolarised. Lower electronic states were searched for at both minima's structures, and not at the other points. The points take a looser SCF tolerance than the default, which moved a test's energy by under 0.2 meV. Where the carrier leaves its orbital on the defect, the difference of the two curves is extended as a straight line. Levels have Kumagai and Oba's correction (Phys. Rev. B 89, 195205), and count from that method's own band edges. The ions beyond the cell are added, as a second vibration that a point charge displaces, to the relaxation energies, Huang–Rhys factors, light, barriers and cross-sections. Cross-sections follow Alkauskas, Yan and Van de Walle (Phys. Rev. B 90, 075202), on each method's anharmonic curves. All take HSE06's electron–phonon coupling with the bands within 26 meV of the edge, uncorrected for the cell's charge, and a point charge's Sommerfeld factor at HSE06's harmonic mean mass. That analysis is by our own code. There is no spin–orbit coupling, dispersion term, vibrational entropy or narrowing of the gap by vibrations.", "lab_check": {"result": "This kind missed most of the marks that were set before it was compared with measurements. Only its levels passed. The figures are HSE06's, mostly for Si, Ge and GaN, and no gate oxide or silicon nitride was checked.", "levels": "Passed in HSE06 and DD-r²SCAN, and missed in the other two. 55 of 57 were found, and missed by 0.13 eV on average (10% of the gap), and by up to 0.67. DD-r²SCAN's missed by 0.13, HISS's by 0.18 and r²SCAN's by 0.28. Differences within a host missed by 0.14 eV, which is 90% of their mean size, though those over 0.2 eV had the right sign in 93% of pairs. The only three in oxides (Ga₂O₃ and ZnO) were all about 0.4 eV too shallow (34 to 71% of their depth). HSE06's gaps of GaN and AlN are 8% too narrow, and the other hybrids' 5 to 16% too wide. Oxides' gaps may be further off.", "relaxation_energies": "Missed. 20 were too large by 0.17 eV on average (53% of the measured mean), as an offset and not a factor, and the other hybrids' were larger still. In GaN about 0.07 eV of that comes from how the measured ones are defined. Changes within a host were good to 28%, and those over 0.1 eV had the right sign in 96% of pairs. Ten phonon energies were 37% too low, largely as they leave out the ions beyond the cell.", "light": "Missed. All 16 energies were too low, by 0.45 eV on average (17%; DD-r²SCAN's missed by 12% and HISS's by 11%) and by up to 1.3 in ZnO, though changes over 0.2 eV within a host all had the right sign. Ten widths in GaN were within 11% on average, but their order was unreliable.", "cross_sections": "Missed badly. 30 of 44 got a value. The 16 that release under three times their relaxation energy were off by a median factor of 10, and by up to 10⁵. The other 14 were off by a median factor of about 6,000, and by up to 10¹⁰ or more, nearly all too low, as were all 7 at attractive centres.", "barriers": "Missed. The cross-sections' own had a value for only 11, which missed by 0.02 eV on average, or as much as their size. Of the 16 classical barriers on the curves, 8 were under 0.1 eV, and the rest were 0.12 to 2.3 eV. So a high barrier or a small cross-section here doesn't show that the real capture is slow."}, "known_error": "A random sample, of 69 levels of 25 defects, was repeated in HSE06 in a cell about twice as large, at one k-point. In gaps over 2 eV the levels moved by 0.3% of the gap on average, the relaxation energies by 1.5% of their mean and the barriers by 5% of theirs. In narrower gaps those were 1.3%, 7% and 27%, the last mostly in a few cases. Cross-sections typically moved under twofold, but at worst by over 10⁵ (in Ge). By the later, fuller set of those repeats, about one in nine distances between the minima, and one in seven Huang–Rhys factors, moved by 10% or more. Searching 26 crossings in all coordinates changed their barriers by about 20% of their mean, and lowered 5 by over 0.1 eV. In a small cell, VASP's HSE06 repeated 172 sums of the two relaxation energies to 0.3% of their mean in the wider gaps, and to 0.5% in the narrower. In one more it ended in another electronic state, and was 55% higher. A barrier that rests on an extended curve is rough. Searching 61 defects again, with three times the random moves, found a lower state at 7 of their 183 stable charges (4%).", "definitions": "Q is the mass-weighted distance along the straight line from the higher charge's minimum (x = 0) to the lower's (x = 1). A charge's relaxation energy is its energy at the other's structure above its own minimum. Its phonon energy is from the cell's curvature along Q about that minimum, and its Huang–Rhys factor counts the phonons in its relaxation. A barrier on the curves is the least classical energy at which the two states meet, with the carrier at its band's edge. Tunnelling or a crossing off the line can make a real activation energy far lower, and a repulsive centre's field adds to it. Marcus's is (released − λ)²/4λ, for the mean relaxation energy λ, where the two are within twofold. A capture is inverted if it releases more than the final charge's relaxation energy. Light's energies are vertical ones, between the level and that band's edge. They're given where they lie in the gap and both charges keep the carrier on the defect, and don't show that it glows. A width is at half height, for a Gaussian. It takes one vibration along the line for all those in the cell, and so is narrower than they would give wherever soft and stiff ones both take part. A cross-section is for direct capture by many phonons alone, into one final structure, and is the coefficient over √(3kT/m), with the density-of-states mass. It leaves out capture through excited or hydrogen-like states, other vibrations, Auger capture and light, so a real one can be far larger. The carrier is taken to be in its band, though many oxides trap holes by themselves. A host's atom between the sites, with an empty site beside it, has sometimes just swung aside by about 1 Å, with its bonds whole. A small v is a vacancy.", "notes_with_values_in_HSE06_unless_they_name_another_method": ["Some of these results are doubtful; see the notes after them."], "band_gap_eV": {"HSE06": 5.77, "DD-r²SCAN": 6.95, "HISS": 6.62, "r²SCAN": 4.99}, "level_above_valence_band_eV": {"HSE06": 1.26, "DD-r²SCAN": 1.5, "HISS": 1.54, "r²SCAN": 0.45}, "distance_between_the_minima_u½Å": {"HSE06": 3.7, "DD-r²SCAN": 3.64, "HISS": 3.69, "r²SCAN": 3.61}, "longest_move_of_an_atom_Å": {"HSE06": 0.73, "DD-r²SCAN": 0.71, "HISS": 0.73, "r²SCAN": 0.71}, "part_of_each_relaxation_energy_from_ions_beyond_the_cell_eV": 0.21, "states": [{"charge": 1, "net_spin_μB": 0, "structure_in_HSE06": "One C lies 0.74 Å from a 3-fold site of N, with 1 N at 1.64 Å, 2 Si at 1.89 Å and 1 Ti at 2.06 Å. One Ti lies on a 4-fold site of Si, with 3 N at 1.84 to 1.87 Å and 1 C at 2.06 Å. Those two atoms are 2.06 Å apart.", "relaxation_energy_eV": {"HSE06": 1.38, "DD-r²SCAN": 1.32, "HISS": 1.46, "r²SCAN": 0.92}, "phonon_energy_meV": {"HSE06": 78, "DD-r²SCAN": 73, "HISS": 80, "r²SCAN": 68}, "Huang_Rhys_factor": {"HSE06": 17.0, "DD-r²SCAN": 17.0, "HISS": 17.0, "r²SCAN": 12.0}}, {"charge": 0, "net_spin_μB": 1, "structure_in_HSE06": "One C lies on a 3-fold site of N, with 2 Si at 1.80 Å and 1 Ti at 1.96 Å. One Ti lies on a 4-fold site of Si, with 3 N at 1.87 Å and 1 C at 1.96 Å. Those two atoms are 1.96 Å apart.", "relaxation_energy_eV": {"HSE06": 2.3, "DD-r²SCAN": 2.53, "HISS": 2.37, "r²SCAN": 2.5}, "phonon_energy_meV": {"HSE06": 40, "DD-r²SCAN": 42, "HISS": 43, "r²SCAN": 40}, "Huang_Rhys_factor": {"HSE06": 54.0, "DD-r²SCAN": 56.0, "HISS": 52.0, "r²SCAN": 59.0}}], "electron_capture": {"reaction": "C_N–Ti_Si(+1) + e⁻ → C_N–Ti_Si(0)", "centre": "attractive", "energy_released_eV": {"HSE06": 4.51, "DD-r²SCAN": 5.45, "HISS": 5.08, "r²SCAN": 4.54}, "barrier_rests_on_an_extended_curve_in": "HISS", "barrier_on_the_curves_eV": {"HSE06": "not found, as the level stops moving", "DD-r²SCAN": "not found, as the level stops moving", "HISS": "1.3 to over 2.5, by where the extension begins", "r²SCAN": "not found, as the level stops moving"}, "Marcus's_barrier_eV": {"HSE06": 0.97, "DD-r²SCAN": 1.62, "HISS": 1.31}, "emitted_light_eV": {"HSE06": 2.2, "DD-r²SCAN": 2.92, "HISS": 2.72, "r²SCAN": 2.04}, "its_width_at_0_K_eV": {"HSE06": 0.43, "DD-r²SCAN": 0.43, "r²SCAN": 0.49}, "absorbed_light_that_frees_the_carrier_eV": {"DD-r²SCAN": 6.77, "HISS": 6.55}, "no_cross_section": "The curves give none."}, "hole_capture": {"reaction": "C_N–Ti_Si(0) + h⁺ → C_N–Ti_Si(+1)", "centre": "neutral", "energy_released_eV": {"HSE06": 1.26, "DD-r²SCAN": 1.5, "HISS": 1.54, "r²SCAN": 0.45}, "barrier_on_the_curves_eV": {"HSE06": 0.01, "DD-r²SCAN": 0.03, "HISS": 0.01}, "Marcus's_barrier_eV": {"HSE06": 0.05, "DD-r²SCAN": 0.02, "HISS": 0.02}, "emitted_light_eV": {"DD-r²SCAN": 0.19, "HISS": 0.08}, "absorbed_light_that_frees_the_carrier_eV": {"HSE06": 3.56, "DD-r²SCAN": 4.03, "HISS": 3.91, "r²SCAN": 2.95}, "doubts_on_the_cross_section": "A value over 4.2e-14 cm² passes what s-wave scattering allows at 300 K, so it only shows that the capture is very fast.", "direct_multiphonon_cross_section_at_300_K_cm²": {"HSE06": 6.3e-14, "DD-r²SCAN": 2.8e-14, "HISS": 5.1e-14, "r²SCAN": 5.8e-17}, "its_range_among_the_hybrids_in_decades": 0.4, "in_HSE06": {"coupling_eV_per_u½Å": 0.038, "coupling_taken_at": "C_N–Ti_Si(+1)", "Sommerfeld_factor_at_300_K": 1.0, "coefficient_at_300_K_cm³_per_s": 7.2e-07, "cross_section_cm²": {"150 K": 9.8e-14, "450 K": 4.5e-14}, "its_activation_energy_near_300_K_eV": -0.02}}, "agreement_between_methods": {"the_level_lies": {"in the gap's lower half": "HSE06, DD-r²SCAN, HISS and r²SCAN"}, "the_electron's_capture_is": {"inverted": "HSE06, DD-r²SCAN, HISS and r²SCAN"}, "the_hole's_capture_is": {"not inverted": "HSE06 and r²SCAN", "inverted": "DD-r²SCAN and HISS"}, "range_of_λ_among_the_hybrids_as_percent_of_its_mean": 4}, "atoms_in_HSE06": {"orbital_that_takes_the_carrier": "By Löwdin's projections at x = 0.43 and one k-point, which can make like atoms differ, it has 44% on C1 (mostly p), 21% on N1 (mostly p) and 13% on Ti1 (mostly d), and 1% on the half of the atoms that is furthest from the defect.", "bonds_and_near_distances_that_change_most_Å_from_+1_to_0": ["N1–C1 1.640 → 2.861", "N1–Si5 1.901 → 1.744", "Si4–N1 1.885 → 1.742", "Si3–N1 1.878 → 1.741", "C1–Ti1 2.061 → 1.955", "Si2–C1 1.894 → 1.801"], "columns": "atom | place at x = 0, in Å from the defect's middle | move to x = 1, in Å | moments at x = 0 and 1, in μB | Bader charges likewise", "nearest_atoms": ["C1 | 0.75 -0.60 0.37 | -0.02 0.01 -0.73 | 0.00 0.54 | -1.61 -1.97", "Ti1 | -0.75 0.60 -0.37 | -0.03 0.03 0.00 | 0.00 0.08 | 2.09 2.07", "N1 | 0.71 -0.57 2.00 | -0.03 0.03 0.49 | 0.00 0.06 | -1.95 -2.36", "N2 | -0.79 1.58 1.20 | 0.07 -0.02 0.06 | 0.00 0.01 | -2.11 -2.15", "N3 | -2.20 -0.56 -0.37 | -0.02 0.00 0.01 | 0.00 0.00 | -2.13 -2.15", "N4 | -0.70 1.55 -1.97 | -0.02 0.00 -0.02 | 0.00 0.01 | -2.15 -2.15", "Si1 | 0.49 -2.36 -0.27 | -0.01 -0.01 -0.10 | 0.00 0.06 | 3.12 3.14", "Si2 | 2.36 0.18 -0.27 | 0.00 0.01 -0.10 | 0.00 0.06 | 3.11 3.14", "N5 | 3.29 -0.21 1.11 | -0.12 -0.06 -0.02 | 0.00 0.01 | -2.39 -2.39", "Si3 | 0.48 -2.37 2.49 | -0.01 0.10 0.04 | 0.00 0.01 | 3.16 3.19", "Si4 | 2.38 0.18 2.49 | -0.09 -0.03 0.04 | 0.00 0.01 | 3.16 3.19", "Si5 | -0.75 0.53 2.51 | 0.05 -0.02 0.08 | 0.00 0.01 | 3.16 3.19", "N6 | 0.67 -0.53 -3.14 | 0.02 -0.02 -0.08 | 0.00 0.06 | -2.38 -2.36"]}, "curves_in_HSE06": {"columns": "x | Q in u½Å | the cell's energy in eV above its own minimum, of C_N–Ti_Si(+1) | of C_N–Ti_Si(0). Brackets mark a point that the curve leaves out, as one charge's electrons are changing their state there or before it, and a dash one that wasn't obtained.", "points": ["-0.36 | -1.33 | 2.685 | 4.982", "-0.29 | -1.08 | 1.463 | 3.759", "-0.21 | -0.79 | 0.623 | 2.904", "-0.17 | -0.62 | 0.349 | 2.612", "0.00 | 0.00 | 0.000 | 2.096", "0.14 | 0.53 | 0.119 | 1.822", "0.29 | 1.06 | 0.351 | 1.358", "0.43 | 1.59 | 0.591 | 0.865", "0.57 | 2.11 | 0.794 | 0.477", "0.71 | 2.64 | 0.952 | 0.210", "0.86 | 3.17 | 1.070 | 0.052", "1.00 | 3.70 | 1.171 | 0.000", "1.23 | 4.57 | 1.373 | 0.143", "1.48 | 5.47 | 1.724 | 0.610", "1.72 | 6.36 | 2.285 | 1.412", "1.96 | 7.26 | (3.126) | 2.609"]}, "host_crystal": {"primitive_cell_Å": ["0.0000 0.0000 -2.9061", "3.8027 -6.5865 0.0000", "-7.6055 0.0000 0.0000"], "supercell_matrix": [[0, 2, 1], [0, 1, -1], [-4, -1, 0]], "nearest_image_Å": 13.2, "means_over_directions_in_r²SCAN": {"optical_permittivity": 4.02, "static_permittivity": 7.75, "mean_longitudinal_optical_phonon_meV": 130}, "masses_of_one_band_and_valley_in_HSE06": {"electron": {"density_of_states": 0.71, "harmonic_mean": 0.47}, "hole": {"density_of_states": 1.0, "harmonic_mean": 0.96}}}, "notes_on_the_results": {"notes_with_values_in_HSE06_unless_they_name_another_method": ["In the search for starts this pair at +1 and 0 lay above its separated parts at every Fermi level, so there it isn't bound, and would last only while they can't move.", "In HSE06, DD-r²SCAN and r²SCAN the level stops moving along the line before it reaches the conduction band. An excited state, which an extended curve may follow, or other motions could still take it there, so this doesn't show that electrons are captured slowly.", "In HSE06, DD-r²SCAN and r²SCAN the carrier moves to other atoms on the way to the conduction band, and the curves follow it. Its first orbital might still reach the band.", "In HSE06, DD-r²SCAN, HISS and r²SCAN an atom moves by over 0.6 Å, so one straight vibration describes the change only roughly.", "In HISS the range of the electron's barrier includes an extension from a point at which two orbitals seem to mix, which tends to be too high.", "In HISS the carrier changes its orbital on the defect between the minima. The curves keep to one orbital, so barriers beyond that change are less sure."]}, "run_times": ["HSE06 relaxation and search for lower electronic states in our DFT code, 3 runs (168 atoms): 18 to 27 s each on one H100.", "HSE06 in our DFT code: both charges' relaxations, the points of both curves, and the searches for lower electronic states (168 atoms): 192 s on one H100.", "HSE06 relaxation of the perfect supercell, and band edges in the primitive cell, in our DFT code (168 atoms): 27 s on one H200.", "HSE06 electron–phonon couplings with the band edges in our DFT code (168 atoms): 100 s on one H100.", "DD-r²SCAN in our DFT code: both charges' relaxations, the points of both curves, and the searches for lower electronic states (168 atoms): 204 s on one H100.", "DD-r²SCAN relaxation of the perfect supercell, and band edges in the primitive cell, in our DFT code (168 atoms): 17 s on one H200.", "HISS in our DFT code: both charges' relaxations, the points of both curves, and the searches for lower electronic states (168 atoms): 251 s on one H100.", "HISS relaxation of the perfect supercell, and band edges in the primitive cell, in our DFT code (168 atoms): 37 s on one H200.", "r²SCAN in our DFT code: both charges' relaxations, the points of both curves, and the searches for lower electronic states (168 atoms): 609 s on 32 vCPUs (Intel Xeon 6975P-C).", "r²SCAN relaxation of the perfect supercell, and band edges in the primitive cell, in our DFT code (168 atoms): 12 s on 32 vCPUs (AMD EPYC)."]}